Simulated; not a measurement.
{"formula": "Cr7(PO4)6", "space_group": "P-1", "property": "a calculation that gave no result", "of": {"calculation": "the electrons' response", "settings": {"functional": "hse06"}}, "method": {"name": "the electrons' response in HSE06, for the crystal as relaxed in r²SCAN+U (U = 1 eV on Cr)", "program": "dft"}, "notes": ["The remaining notes are on the crystal's structure and ground state.", "In our tests on oxides, the gap in r²SCAN with a U missed measured ones by 0.5 eV on average, and was about as often too wide as too narrow.", "r²SCAN+U can choose the wrong magnetic order, or give one to a crystal that really has none."], "structure": {"cell": {"a": 6.26, "b": 8.012, "c": 9.352, "alpha": 107.48, "beta": 107.96, "gamma": 100.75}, "sites": [["Cr", "1a", 0, 0, 0], ["Cr", "2i", 0.0472, 0.7094, 0.5259], ["Cr", "2i", 0.3024, 0.8322, 0.3209], ["Cr", "2i", 0.3781, 0.462, 0.1071], ["P", "2i", 0.0985, 0.5995, 0.8355], ["P", "2i", 0.2214, 0.1467, 0.7585], ["P", "2i", 0.3947, 0.243, 0.3627], ["O", "2i", 0.0052, 0.1788, 0.6427], ["O", "2i", 0.0785, 0.5487, 0.6561], ["O", "2i", 0.1151, 0.5275, 0.1596], ["O", "2i", 0.1272, 0.7975, 0.9168], ["O", "2i", 0.2039, 0.9466, 0.7014], ["O", "2i", 0.2198, 0.2126, 0.9312], ["O", "2i", 0.2515, 0.3008, 0.462], ["O", "2i", 0.2752, 0.0399, 0.241], ["O", "2i", 0.3193, 0.5474, 0.9215], ["O", "2i", 0.3609, 0.7341, 0.5084], ["O", "2i", 0.4371, 0.3613, 0.2692], ["O", "2i", 0.451, 0.2596, 0.7563]], "relaxed_in": "r²SCAN+U (U = 1 eV on Cr)", "starting_structure": "a calculated one from the Materials Project"}, "ground_state": {"method": "r²SCAN+U", "program": "dft", "energy_above_hull_meV_per_atom": 9, "magnetic_order": "antiferromagnetic"}, "notes_on_the_results": {"notes": ["It was stopped before it finished."]}, "run_times": {"this_calculation": ["HSE06 single point, unfinished (74 atoms, 12 k-points, spin-polarised): 5.0 h on 16 vCPUs (AMD EPYC)."]}}